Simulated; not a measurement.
{"formula": "Li2Mo2O5(SeO3)2", "space_group": "Pmn2_1", "property": "relaxed structure and ground state", "method": {"name": "RPBE", "program": "dft", "in_general": "The crystal is relaxed with density functional theory in a plane-wave PAW code, using RPBE, a GGA functional, with spin. DFT starts from a learned potential's guess (PET-MAD or PET-OMat) where that lies near the starting structure, and from the starting structure too where the guess goes far. A few collinear magnetic orders are tried wherever a moment survives, and the relaxation keeps the starting symmetry unless such an order lowers it. All this is at 0 K, for perfectly ordered crystals, without zero-point energy, spin–orbit coupling, a Hubbard U or long-range dispersion forces."}, "structure": {"cell": {"a": 8.568, "b": 17.452, "c": 20.19}, "sites": [["Li", "2a", 0, 0.0087, 0], ["Li", "2a", 0, 0.0154, 0.4829], ["Li", "2a", 0, 0.4918, 0.2613], ["Li", "2a", 0, 0.4971, 0.7282], ["Li", "4b", 0.2364, 0.3346, 0.4905], ["Li", "4b", 0.2381, 0.1605, 0.2385], ["Li", "4b", 0.2345, 0.6711, 0.4915], ["Li", "4b", 0.2322, 0.832, 0.2427], ["Mo", "4b", 0.1997, 0.8611, 0.5727], ["Mo", "4b", 0.2005, 0.8423, 0.0602], ["Mo", "4b", 0.202, 0.0036, 0.842], ["Mo", "4b", 0.2023, 0.6503, 0.8161], ["Mo", "4b", 0.2049, 0.4919, 0.0934], ["Mo", "4b", 0.2049, 0.3504, 0.8157], ["Se", "2a", 0, 0.0082, 0.2257], ["Se", "2a", 0, 0.1687, 0.8728], ["Se", "2a", 0, 0.2416, 0.3865], ["Se", "2a", 0, 0.2626, 0.6272], ["Se", "2a", 0, 0.2578, 0.119], ["Se", "2a", 0, 0.4571, 0.9274], ["Se", "2a", 0, 0.521, 0.4741], ["Se", "2a", 0, 0.6556, 0.1159], ["Se", "2a", 0, 0.7102, 0.6813], ["Se", "2a", 0, 0.7761, 0.3644], ["Se", "2a", 0, 0.7998, 0.9199], ["Se", "2a", 0, 0.9818, 0.6761], ["O", "2a", 0, 0.0046, 0.7593], ["O", "2a", 0, 0.0086, 0.8894], ["O", "2a", 0, 0.0985, 0.2511], ["O", "2a", 0, 0.1879, 0.6765], ["O", "2a", 0, 0.2632, 0.8477], ["O", "2a", 0, 0.271, 0.0386], ["O", "2a", 0, 0.3136, 0.4404], ["O", "2a", 0, 0.3982, 0.7958], ["O", "2a", 0, 0.4773, 0.0107], ["O", "2a", 0, 0.4959, 0.1371], ["O", "2a", 0, 0.606, 0.7874], ["O", "2a", 0, 0.6128, 0.4955], ["O", "2a", 0, 0.7291, 0.8608], ["O", "2a", 0, 0.7483, 0.0878], ["O", "2a", 0, 0.7879, 0.6289], ["O", "2a", 0, 0.7975, 0.2844], ["O", "2a", 0, 0.8891, 0.0341], ["O", "2a", 0, 0.9101, 0.5512], ["O", "4b", 0.1556, 0.1899, 0.1356], ["O", "4b", 0.1556, 0.2464, 0.568], ["O", "4b", 0.1556, 0.2603, 0.3295], ["O", "4b", 0.1563, 0.7314, 0.7337], ["O", "4b", 0.1561, 0.4763, 0.5188], ["O", "4b", 0.1553, 0.6143, 0.0723], ["O", "4b", 0.1575, 0.9619, 0.2691], ["O", "4b", 0.1574, 0.3936, 0.9191], ["O", "4b", 0.1587, 0.7101, 0.3766], ["O", "4b", 0.1586, 0.1303, 0.8293], ["O", "4b", 0.1611, 0.92, 0.6698], ["O", "4b", 0.1612, 0.7741, 0.9688], ["O", "4b", 0.1757, 0.987, 0.4092], ["O", "4b", 0.1756, 0.0907, 0.5264], ["O", "4b", 0.1759, 0.4098, 0.2724], ["O", "4b", 0.1759, 0.0716, 0.0389], ["O", "4b", 0.176, 0.5735, 0.2962], ["O", "4b", 0.1777, 0.4901, 0.6612], ["O", "4b", 0.1978, 0.8635, 0.144], ["O", "4b", 0.1981, 0.7873, 0.5155], ["O", "4b", 0.213, 0.9072, 0.8237], ["O", "4b", 0.2161, 0.6164, 0.8963], ["O", "4b", 0.2304, 0.29, 0.7487], ["O", "4b", 0.2317, 0.3948, 0.0804]], "relaxed_in": "RPBE", "starting_structure": "a measured one from the Crystallography Open Database", "before_relaxation": {"space_group": "Pmn2_1", "cell": {"a": 8.269, "b": 16.655, "c": 19.232}, "sites": [["Li", "2a", 0, 0.0016, 0], ["Li", "2a", 0, 0.0117, 0.4862], ["Li", "2a", 0, 0.4912, 0.2506], ["Li", "2a", 0, 0.4953, 0.7346], ["Li", "4b", 0.216, 0.3392, 0.4954], ["Li", "4b", 0.223, 0.1666, 0.2443], ["Li", "4b", 0.234, 0.6741, 0.4864], ["Li", "4b", 0.235, 0.838, 0.2448], ["Mo", "4b", 0.2011, 0.8625, 0.5733], ["Mo", "4b", 0.2022, 0.8428, 0.0637], ["Mo", "4b", 0.2037, 0.0024, 0.8477], ["Mo", "4b", 0.2042, 0.6478, 0.8172], ["Mo", "4b", 0.2061, 0.4896, 0.0961], ["Mo", "4b", 0.2066, 0.3508, 0.8149], ["Se", "2a", 0, 0.0107, 0.2245], ["Se", "2a", 0, 0.1726, 0.8814], ["Se", "2a", 0, 0.2366, 0.3904], ["Se", "2a", 0, 0.2642, 0.6385], ["Se", "2a", 0, 0.2661, 0.1167], ["Se", "2a", 0, 0.4655, 0.9284], ["Se", "2a", 0, 0.5183, 0.4701], ["Se", "2a", 0, 0.6584, 0.1257], ["Se", "2a", 0, 0.7058, 0.6767], ["Se", "2a", 0, 0.7807, 0.3693], ["Se", "2a", 0, 0.7983, 0.9206], ["Se", "2a", 0, 0.9834, 0.6806], ["O", "2a", 0, 0.0039, 0.7673], ["O", "2a", 0, 0.0078, 0.8986], ["O", "2a", 0, 0.1024, 0.2551], ["O", "2a", 0, 0.1826, 0.6853], ["O", "2a", 0, 0.2693, 0.8493], ["O", "2a", 0, 0.274, 0.0322], ["O", "2a", 0, 0.3126, 0.4442], ["O", "2a", 0, 0.4021, 0.7925], ["O", "2a", 0, 0.4801, 0.0161], ["O", "2a", 0, 0.4916, 0.1455], ["O", "2a", 0, 0.5989, 0.7867], ["O", "2a", 0, 0.613, 0.4939], ["O", "2a", 0, 0.7242, 0.8604], ["O", "2a", 0, 0.7544, 0.0942], ["O", "2a", 0, 0.7878, 0.6239], ["O", "2a", 0, 0.8003, 0.2857], ["O", "2a", 0, 0.8915, 0.0326], ["O", "2a", 0, 0.9177, 0.5523], ["O", "4b", 0.1546, 0.1971, 0.1355], ["O", "4b", 0.1548, 0.2505, 0.578], ["O", "4b", 0.1555, 0.2572, 0.3317], ["O", "4b", 0.1561, 0.7279, 0.7305], ["O", "4b", 0.1567, 0.4736, 0.5182], ["O", "4b", 0.1572, 0.616, 0.0809], ["O", "4b", 0.157, 0.9625, 0.2691], ["O", "4b", 0.159, 0.4019, 0.92], ["O", "4b", 0.1586, 0.7119, 0.3798], ["O", "4b", 0.1604, 0.1331, 0.8372], ["O", "4b", 0.1613, 0.92, 0.6756], ["O", "4b", 0.162, 0.7701, 0.9706], ["O", "4b", 0.1678, 0.9822, 0.4151], ["O", "4b", 0.1704, 0.0925, 0.5247], ["O", "4b", 0.1696, 0.4099, 0.2693], ["O", "4b", 0.1714, 0.065, 0.0435], ["O", "4b", 0.1712, 0.5716, 0.2944], ["O", "4b", 0.172, 0.4907, 0.6656], ["O", "4b", 0.1996, 0.873, 0.1486], ["O", "4b", 0.2009, 0.7931, 0.5076], ["O", "4b", 0.217, 0.902, 0.8334], ["O", "4b", 0.2223, 0.6094, 0.8992], ["O", "4b", 0.2358, 0.2891, 0.7452], ["O", "4b", 0.2369, 0.3889, 0.0828]]}}, "values": {"volume_Å3_per_atom": 14.8, "density_g_per_cm3": 3.56, "formation_energy_eV_per_atom": -1.494, "band_gap_eV": 2.27, "least_direct_gap_eV": 2.29, "magnetic_order": "none"}, "measured": ["The calculation began from the structure of COD 4330274 (Inorganic Chemistry, 2012, doi:10.1021/ic301334c)."], "notes_on_the_results": {"notes": ["Relaxed Li₂Mo₂O₅(SeO₃)₂: space group Pmn2_1, 204 atoms in the primitive cell, 14.80 Å³ per atom, 3.56 g/cm³", "Neighbours: Li1 and Li4 have 4 O at 2.02 to 2.24 Å [LiO₄ tetrahedron, uneven bonds, angles 96 to 114°]. Li2 has 5 O (4 at 2.18 and 1 at 2.30 Å) [LiO₅ square pyramid]. Li3 has 5 O (2 at 2.09, 2 at 2.19 and 1 at 2.51 Å) [LiO₅ square pyramid]. Li5 and Li6 have 6 O (5 at 2.09 to 2.32 and 1 at 2.63 Å). Li7 and Li8 have 6 O at 2.07 to 2.68 Å. Mo1, Mo3 and Mo6 have 6 O (2 at 1.72 to 1.73, 2 at 1.96 to 2.00 and 2 at 2.24 to 2.42 Å, the nearest two 102 to 104° apart) [MoO₆ octahedron, uneven bonds, angles 71 to 104°]. Mo2, Mo4 and Mo5 have 6 O (2 at 1.72 to 1.73 and 4 at 1.97 to 2.44 Å, the nearest two 103 to 105° apart) [MoO₆ octahedron, uneven bonds, angles 71 to 105°]. Se1, Se2, Se3, Se4, Se5, Se6, Se7, Se8, Se9, Se10, Se11 and Se12 have 3 O at 1.64 to 1.82 Å [SeO₃ trigonal pyramid]. O1, O5, O9, O13, O14 and O15 have 1 Se at 1.72 Å and 2 Mo at 2.39 to 2.44 Å. O2, O8, O11, O17 and O18 have 2 Mo at 1.96 to 1.98 Å (121 to 124° apart) and 1 Li at 2.20 to 2.30 Å. O3, O7, O12 and O16 have 1 Se at 1.66 Å and 2 Li at 2.24 to 2.32 Å. O4 and O6 have 1 Se at 1.64 Å and 2 Li at 2.66 to 2.68 Å. O10 has 2 Mo at 1.97 Å (127° apart) and 1 Li at 2.51 Å. O19, O20, O22, O24 and O30 have 1 Se at 1.75 to 1.82 Å, 1 Mo at 1.98 to 2.22 Å and 1 Li at 2.09 to 2.30 Å. O21, O23, O25 and O27 have 1 Se at 1.79 to 1.80 Å, 1 Mo at 1.99 to 2.00 Å (Se–O–Mo 133 to 135°) and 1 Li at 2.42 to 2.63 Å. O26, O28 and O29 have 1 Se at 1.75 to 1.76 Å, 1 Li at 2.07 to 2.15 Å and 1 Mo at 2.24 to 2.26 Å. O31, O32, O33, O34, O35, O36, O37, O38, O39, O40, O41 and O42 have 1 Mo at 1.72 to 1.73 Å and 1 Li at 2.02 to 2.19 Å. The shortest Li–Mo distance is 3.41 Å, Mo–Mo 3.42 Å and Li–Li 3.98 Å.", "Formation energy: −1.494 eV per atom, from bcc Li (space group Im-3m), bcc Mo (space group Im-3m), trigonal Se (space group P3_121) and O₂ molecules.", "Magnetism: no moments survive from a start with parallel spins.", "Band gap (RPBE): 2.27 eV, indirect, from Γ to the zone-boundary point k = (0.5, 0.5, 0). The least direct gap is 2.29 eV, at the zone-boundary point k = (0.5, 0.5, 0). Here k is in the reciprocal axes of the conventional cell."]}, "run_times": {"this_calculation": ["The learned potential PET-MAD, first guess at the structure, which DFT may not use (204 atoms): 54 s on 4 vCPUs (Intel Xeon).", "RPBE single point, 2 runs (204 atoms): 3.1 min (16 k-points) and 5.2 min (4 k-points, spin-polarised) on 16 vCPUs.", "RPBE relaxation (204 atoms, 4 k-points, 10 steps): 4.7 min on 16 vCPUs (AMD EPYC).", "RPBE single point with band energies, 2 runs (204 atoms, 4 k-points): 4.9 min (bands at 27 k-points) and 7.5 min (bands at 26 k-points) on 16 vCPUs (AMD EPYC).", "Together these used 6.9 vCPU-hours."]}}